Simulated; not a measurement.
{"title": "C₂H₂(g) → C₂H₂*, at a bare C atom on otherwise H-covered 4H-SiC(000-1)", "sort": "addition to dangling bonds", "process": "epitaxy on 4H-SiC from the vapour, or its doping, pretreatment or contamination", "equation": "C₂H₂(g) → C₂H₂*", "surface": "H-covered 4H-SiC(000-1): the face that ends in C. Each dangling bond bears H, except at the reacting site. The site is two neighbouring top atoms (C and C), of which the first bears nothing and the second H. The step takes place at the first of those two atoms. What it costs to uncover a site isn't counted. In the equation, * marks a group on the surface.", "molecules": ["acetylene"], "series": [{"series": "addition to dangling bonds, as the face changes (reaction: C₂H₂(g) → C₂H₂*; crystal: 4H-SiC; cover of the other sites: H; other atom's group: H)", "what_changes": "the face", "here": "(000-1), at a bare C atom"}, {"series": "addition to dangling bonds, as the reaction changes (crystal: 4H-SiC; face: (000-1); cover of the other sites: H; other atom's group: H; at a bare C atom)", "what_changes": "the reaction", "here": "C₂H₂(g) → C₂H₂*"}], "method": {"slab": "The slab has 8 atomic layers, and was built at the bulk's r²SCAN+rVV10 lattice constants. Its lowest two layers are held, as is the underside's ending of H. The top's reconstruction and cover were chosen, and weren't tested against others. For this record DFT relaxed all but the 36 held atoms of the slab's 119 (Si₄₈C₄₈H₂₃), in a periodic cell of 10.65 by 10.65 Å at 120° (0.98 nm²) that is 27.5 Å high.", "dft": "Plane-wave PAW DFT in our DFT code, with a cutoff of 510 eV (around which the plane waves fade out), a 2×2 mesh of k-points shifted from Γ by 0.5 and 0.5 of a step, Gaussian smearing of 0.02 eV and a dipole correction. Each gas is one molecule in a box, at the same cutoff. Structures were converged on r²SCAN+rVV10's own forces, to 0.03 eV/Å unless a doubt says otherwise, by our optimiser, in which a learned potential only chooses the next point. Each energy is then a single point with a search for lower electronic states, magnetic ones included. The values in HSE06-D3(BJ), rev-vdW-DF2 and RPBE are such single points on r²SCAN+rVV10's structures, and not those methods' own minima or saddles. RPBE has no dispersion term, so can put a state that dispersion binds, as it does a large adsorbed molecule, far too high.", "search": "Paths were searched with the potential PET-MAD (PET-MAD-S 1.6, learned from r²SCAN without spin), with D3(BJ) added. From 1 choice of reacting atoms it relaxed 105 poses with the bonds half made, tried to climb from 11 of them to saddles, and drove the bonds from 10 other starts, and found 10 paths, repeats included. One of the lowest paths was then tried in DFT. Each saddle has a negative curvature in DFT, and was followed down on both sides. A lower path, or another reaction altogether, may exist. Any barrier between the gas and the path's start wasn't searched for in DFT.", "clusters": "A value “on a cluster” is the slab's in HSE06-D3(BJ), plus the named method's less HSE06-D3(BJ)'s on C3H11Si3, which is cut from each structure around the reacting atoms, with H on its 9 cut bonds. A gas is its own cluster. Those runs are our DFT code's, all-electron and scalar-relativistic, with the functionals in x2c-TZVPPall with added diffuse functions, and with no counterpoise correction. CCSD(T) is on restricted Hartree–Fock orbitals, with a frozen core and frozen natural orbitals, in x2c-TZVPPall, and MP2 adds the step to x2c-QZVPPall with diffuse functions, without extrapolating. Whatever the cluster leaves out, such as most of a molecule's binding by dispersion, stays the hybrid's. As a test of the cut, the change from r²SCAN+rVV10 to HSE06-D3(BJ) in the barrier differs by 0.02 eV between cluster and slab, or 13% of that value.", "zero_point_terms": "They are harmonic, from the vibrations of 8 atoms at and around the reacting bonds, with all the others held. Each is for r²SCAN+rVV10's own states, and needn't suit a method whose value is between others.", "warnings": "The optimiser's points go through the program's interface for dynamics, which can warn of a trajectory's energy whenever the search jumps to an unrelated structure. A real change of electronic state at a given structure shows against its single point, and is then listed as a doubt."}, "known_errors": ["This sort of step missed our check against measurements. Against the measured activation energy of acetylene's sticking on Si(001), with zero-point terms added and the lowest of our mechanisms, r²SCAN+rVV10 was 0.50 eV too low (311% of its size). On the same structures the error was 0.48 eV (302%) in HSE06-D3(BJ), 0.41 eV (255%) in rev-vdW-DF2, 0.01 eV (6%) in RPBE. An apparent activation energy of sticking is only a rough measure of the saddle's energy from the gas.", "In 94 random steps of this kind, a second search with two to four times the tries found a path more than 0.1 eV lower, or one with no barrier, in 6, where barriers averaged 1.0 eV. Six slower ones hadn't ended, and neither search can find a mechanism that wasn't among its routes.", "On our structures, mostly of non-metals, VASP's single points repeated 133 of r²SCAN+rVV10's barriers to 0.008 eV on average (1% of their mean size), and 159 reaction energies to 0.012 eV (1%). A finer k-mesh moved such values by under 0.01 eV on average (under 1%), and by 0.17 eV at most.", "Energies are electronic ones, extrapolated to no smearing, with no zero-point, thermal or entropy terms and no spin–orbit coupling. They hold for this slab and coverage, and the slab's size wasn't varied for this case."], "reacting_bonds": {"site_and_mechanism": "one C atom bonds to the bare site", "bonds_to_form": ["C120–C6"]}, "outcome": "One saddle was found on the path.", "values": [{"quantity": "barrier", "definition": "The energy of the saddle less that of the path's start.", "eV": {"r²SCAN+rVV10": 0.19, "CCSD(T) on a cluster": 0.28, "HSE06-D3(BJ)": 0.21, "rev-vdW-DF2": 0.17, "RPBE": 0.42, "ωB97M-V on a cluster": 0.29}, "agreement": "The slab's 3 methods with dispersion span 0.04 eV, or 21% of r²SCAN+rVV10's value.", "zero_point_term_to_add_eV": {"r²SCAN+rVV10": -0.02}}, {"quantity": "saddle's energy from the gas", "definition": "The energy of the saddle less that of the reactants apart. It's negative where the saddle lies below the gas's level.", "eV": {"r²SCAN+rVV10": -0.04, "CCSD(T) on a cluster": 0.03, "HSE06-D3(BJ)": -0.07, "rev-vdW-DF2": -0.06, "RPBE": 0.43, "ωB97M-V on a cluster": 0.04}, "agreement": "The slab's 3 methods with dispersion agree on the sign, and span 0.03 eV. RPBE, without dispersion, has the opposite sign to r²SCAN+rVV10. ωB97M-V on a cluster has the opposite sign to r²SCAN+rVV10.", "zero_point_term_to_add_eV": {"r²SCAN+rVV10": 0.0}}, {"quantity": "reverse barrier", "definition": "The energy of the saddle less that of the path's end.", "eV": {"r²SCAN+rVV10": 1.34, "CCSD(T) on a cluster": 1.26, "HSE06-D3(BJ)": 1.43, "rev-vdW-DF2": 1.22, "RPBE": 1.13, "ωB97M-V on a cluster": 1.31}, "agreement": "The slab's 3 methods with dispersion span 0.21 eV, or 16% of r²SCAN+rVV10's value.", "zero_point_term_to_add_eV": {"r²SCAN+rVV10": -0.09}}, {"quantity": "adsorption energy", "definition": "The energy of the path's start less that of the reactants apart. It's negative where the gas binds, before it reacts. Only places near the reacting sites were searched.", "eV": {"r²SCAN+rVV10": -0.22, "CCSD(T) on a cluster": -0.25, "HSE06-D3(BJ)": -0.28, "rev-vdW-DF2": -0.23, "RPBE": 0.01, "ωB97M-V on a cluster": -0.25}, "agreement": "The slab's 3 methods with dispersion agree on the sign, and span 0.06 eV, or 27% of r²SCAN+rVV10's value.", "zero_point_term_to_add_eV": {"r²SCAN+rVV10": 0.02}}, {"quantity": "reaction energy", "definition": "The energy of the path's end less that of the reactants apart. It's negative where the step releases energy. The product is the minimum in which this path ends, and may not be the lowest.", "eV": {"r²SCAN+rVV10": -1.38, "CCSD(T) on a cluster": -1.24, "HSE06-D3(BJ)": -1.5, "rev-vdW-DF2": -1.28, "RPBE": -0.7, "ωB97M-V on a cluster": -1.27}, "agreement": "The slab's 3 methods with dispersion agree on the sign, and span 0.22 eV, or 16% of r²SCAN+rVV10's value. RPBE, without dispersion, has the same sign as r²SCAN+rVV10.", "zero_point_term_to_add_eV": {"r²SCAN+rVV10": 0.09}}], "rate_constants": {"about": "log₁₀ of rates in s⁻¹ over one saddle at one site, by harmonic transition-state theory. Each takes its method's energies, and r²SCAN+rVV10's quantum vibrations of the atoms that the zero-point terms cover, with those under 50 cm⁻¹ raised to that. The spread is that of the methods with dispersion. It isn't the whole error, since tunnelling, other paths, anharmonic motion and the other atoms' entropy are left out. None is given where a barrier is too low for the theory, or from a molecule that the method binds by under 3kT. They haven't been checked against measurements, and aren't rates of growth or etching.", "tables": [{"of": "From the gas over the saddle. It's for a free site and an ideal gas at 1 Torr, and holds while adsorbed molecules mostly desorb again. None is given where they would mostly fill the site.", "rates": [{"celsius": 1100, "log10_per_second": {"r²SCAN+rVV10": 3.8, "CCSD(T) on a cluster": 3.6, "HSE06-D3(BJ)": 3.9, "rev-vdW-DF2": 3.9, "RPBE": 2.1, "ωB97M-V on a cluster": 3.6}, "spread_in_decades": 0.3}, {"celsius": 1350, "log10_per_second": {"r²SCAN+rVV10": 3.9, "CCSD(T) on a cluster": 3.7, "HSE06-D3(BJ)": 4.0, "rev-vdW-DF2": 4.0, "RPBE": 2.5, "ωB97M-V on a cluster": 3.7}, "spread_in_decades": 0.3}, {"celsius": 1600, "log10_per_second": {"r²SCAN+rVV10": 4.0, "CCSD(T) on a cluster": 3.8, "HSE06-D3(BJ)": 4.1, "rev-vdW-DF2": 4.0, "RPBE": 2.7, "ωB97M-V on a cluster": 3.8}, "spread_in_decades": 0.3}]}, {"of": "Backwards from the path's end over the saddle.", "rates": [{"celsius": 1100, "log10_per_second": {"r²SCAN+rVV10": 9.9, "CCSD(T) on a cluster": 10.2, "HSE06-D3(BJ)": 9.6, "rev-vdW-DF2": 10.4, "RPBE": 10.7, "ωB97M-V on a cluster": 10.0}, "spread_in_decades": 0.8}, {"celsius": 1350, "log10_per_second": {"r²SCAN+rVV10": 10.7, "CCSD(T) on a cluster": 10.9, "HSE06-D3(BJ)": 10.4, "rev-vdW-DF2": 11.1, "RPBE": 11.3, "ωB97M-V on a cluster": 10.8}, "spread_in_decades": 0.7}, {"celsius": 1600, "log10_per_second": {"r²SCAN+rVV10": 11.2, "CCSD(T) on a cluster": 11.4, "HSE06-D3(BJ)": 11.0, "rev-vdW-DF2": 11.6, "RPBE": 11.8, "ωB97M-V on a cluster": 11.3}, "spread_in_decades": 0.6}]}]}, "states": {"about": "All of these are r²SCAN+rVV10's, unless a key names another method. An atom's number is its place in the cell, and a bonded neighbour is any atom within about 1.3 times the sum of the covalent radii, which at a saddle can be a mere contact. Energies count from the surface before the step, with any arriving gas far away. An imaginary wavenumber is from DFT's curvature along a direction that the optimiser's model gave, so its size is a lower limit. Stiff vibrations are the harmonic ones above 1300 cm⁻¹, of the atoms around the reacting bonds alone. Bader's charges are left out where their basins were doubtful, and on a slab with covalent bonds between like atoms, where their signs can mislead. Löwdin's are on another scale, and are too positive by the electrons that their orbitals miss, as their mean shows. Atoms' moments are Hirshfeld's. A slab's gap and edges are those of the whole thin slab at its k-points, surface states and underside included, so they aren't the material's own. Those points omit Γ, so they can overstate even the slab's gap, and serve only to compare states. Where a molecule has no bound empty level, its LUMO is a state of its box. The dipole is the whole cell's, and is positive where its positive end is on top.", "in_order": [{"state": "the surface before the step", "is": "a minimum", "bonded_neighbours_Å": {"C6": "Si16 1.84, Si17 1.84, Si20 1.84"}, "bader_charges_e": {"C6": -2.32}, "loewdin_charges_e": {"C6": -0.8, "mean of all atoms": 0.04}, "moments_muB": {"cell": 1.0, "C6": 0.59}, "gap_eV": {"r²SCAN+rVV10": 1.3, "HSE06-D3(BJ)": 1.94}, "band_edges_from_the_vacuum_eV": {"r²SCAN+rVV10": {"highest_filled": -4.27, "lowest_empty": -2.98}, "HSE06-D3(BJ)": {"highest_filled": -4.64, "lowest_empty": -2.7}}, "dipole_e_Å": 1.06}, {"state": "the arriving gas", "is": "a molecule of C₂H₂", "stiff_vibrations_per_cm": [2062, 3416, 3518], "bonded_neighbours_Å": {"C120": "H123 1.06, C121 1.20"}, "loewdin_charges_e": {"C120": -0.16, "mean of all atoms": 0.05}, "homo_lumo_gap_eV": {"r²SCAN+rVV10": 7.35, "HSE06-D3(BJ)": 7.76}}, {"state": "the path's start", "is": "a minimum", "energy_eV": -0.22, "lengths_Å": {"C120–C6": 3.39}, "stiff_vibrations_per_cm": [2041, 3318, 3484], "bonded_neighbours_Å": {"C6": "Si17 1.84, Si16 1.84, Si20 1.85", "C120": "H123 1.07, C121 1.20"}, "loewdin_charges_e": {"C6": -0.82, "C120": -0.16, "mean of all atoms": 0.04}, "moments_muB": {"cell": 1.0, "C6": 0.56}, "gap_eV": {"r²SCAN+rVV10": 1.16, "HSE06-D3(BJ)": 1.79}, "dipole_e_Å": 1.04}, {"state": "the saddle", "is": "a saddle", "energy_eV": -0.04, "lengths_Å": {"C120–C6": 2.35}, "imaginary_wavenumber_per_cm": 316, "stiff_vibrations_per_cm": [1908, 3375, 3460], "bonded_neighbours_Å": {"C6": "Si20 1.85, Si16 1.85, Si17 1.85", "C120": "H123 1.07, C121 1.22"}, "bader_charges_e": {"C6": -2.27, "C120": -0.1, "sum over the atoms from the gas": -0.01}, "loewdin_charges_e": {"C6": -0.79, "C120": -0.14, "mean of all atoms": 0.04}, "moments_muB": {"cell": 1.0, "C6": 0.47, "C121": 0.26}, "gap_eV": {"r²SCAN+rVV10": 1.5, "HSE06-D3(BJ)": 2.09}, "dipole_e_Å": 1.04}, {"state": "the path's end", "is": "a minimum", "energy_eV": -1.38, "lengths_Å": {"C120–C6": 1.51}, "stiff_vibrations_per_cm": [1596, 3023, 3249], "bonded_neighbours_Å": {"C6": "C120 1.51, Si20 1.89, Si17 1.90, Si16 1.90", "C120": "H123 1.09, C121 1.31, C6 1.51"}, "bader_charges_e": {"C6": -2.06, "C120": 0.0, "sum over the atoms from the gas": -0.14}, "loewdin_charges_e": {"C6": -0.73, "C120": -0.13, "mean of all atoms": 0.04}, "moments_muB": {"cell": 1.0, "C121": 0.8}, "gap_eV": {"r²SCAN+rVV10": 2.39, "HSE06-D3(BJ)": 2.94}, "dipole_e_Å": 0.89}]}, "structures": {"about": "Positions in Å of the reacting groups and the atoms that hold them, with the vacuum along +z. The slab is periodic in its plane, so two bonded atoms may be printed a cell apart. The minima and saddles are r²SCAN+rVV10's.", "the path's start": "C6 3.55 3.08 15.48; Si16 4.45 1.52 15.05; Si17 1.76 3.08 15.05; Si20 4.45 4.63 15.05; C120 4.10 3.98 18.71; C121 4.46 4.57 19.69; H122 4.77 5.09 20.56; H123 3.80 3.47 17.82", "the saddle": "C6 3.55 3.07 15.53; Si16 4.45 1.53 15.05; Si17 1.76 3.08 15.05; Si20 4.44 4.62 15.05; C120 3.47 2.93 17.87; C121 4.01 3.83 18.49; H122 4.54 4.68 18.83; H123 2.91 2.03 17.74", "the path's end": "C6 3.55 3.08 15.70; Si16 4.44 1.53 15.04; Si17 1.77 3.08 15.04; Si20 4.44 4.62 15.06; C120 3.48 2.96 17.20; C121 3.95 3.76 18.13; H122 4.50 4.68 18.24; H123 2.96 2.07 17.57"}, "run_times": ["relaxations with the learned potential PET-MAD and D3(BJ) (119 atoms): 30 s on 8 vCPUs (Intel Xeon).", "search for the step's paths with the learned potential PET-MAD and D3(BJ) (123 atoms): 1,436 s on 16 vCPUs (Intel Xeon).", "r²SCAN+rVV10 relaxation in our DFT code, with the learned potential PET-MAD choosing the steps, 2 runs (119 to 123 atoms): 146 to 219 s each on 16 vCPUs (AMD EPYC).", "r²SCAN+rVV10 single point in our DFT code, with a search for lower electronic states, 5 runs (119 to 123 atoms): 122 to 146 s each on 16 vCPUs (AMD EPYC).", "r²SCAN+rVV10 relaxation of a molecule in our DFT code, with the learned potential PET-MAD choosing the steps (4 atoms): 30 s on 8 vCPUs (AMD EPYC).", "r²SCAN+rVV10 single point of a molecule in our DFT code, with a search for lower electronic states (4 atoms): 27 s on 8 vCPUs (AMD EPYC).", "r²SCAN+rVV10 search for saddles and their ends in our DFT code, with the learned potential PET-MAD choosing the steps (123 atoms): 749 s on 16 vCPUs (AMD EPYC).", "rev-vdW-DF2 single point of a molecule in our DFT code, with a search for lower electronic states (4 atoms): 10 s on 8 vCPUs (AMD EPYC).", "RPBE single point of a molecule in our DFT code, with a search for lower electronic states (4 atoms): 5 s on 8 vCPUs (AMD EPYC).", "HSE06-D3(BJ) single point of a molecule in our DFT code, with a search for lower electronic states (4 atoms): 11 s on 8 vCPUs (AMD EPYC).", "rev-vdW-DF2 single point in our DFT code, with a search for lower electronic states (119 atoms): 61 s on 16 vCPUs (AMD EPYC).", "RPBE single point in our DFT code, with a search for lower electronic states (119 atoms): 47 s on 16 vCPUs (AMD EPYC).", "HSE06-D3(BJ) single point in our DFT code, with a search for lower electronic states (119 atoms): 14 s on one H200.", "rev-vdW-DF2 single points on 3 structures in our DFT code, with a search for lower electronic states (123 atoms): 184 s on 16 vCPUs (AMD EPYC).", "RPBE single points on 3 structures in our DFT code, with a search for lower electronic states (123 atoms): 208 s on 16 vCPUs (AMD EPYC).", "HSE06-D3(BJ) single points on 3 structures in our DFT code, with a search for lower electronic states (123 atoms): 40 s on one H200.", "r²SCAN+rVV10 force constants by finite differences in our DFT code, 4 runs (119 to 123 atoms): 424 to 842 s each on 16 vCPUs (AMD EPYC).", "r²SCAN+rVV10 force constants by finite differences in our DFT code (4 atoms): 42 s on 8 vCPUs (AMD EPYC).", "single points of a molecule or a capped cluster in HSE06-D3(BJ), ωB97M-V, r²SCAN+rVV10, in a triple-zeta basis, in our DFT code, 5 runs (4 to 17 atoms): 3 to 40 s each on 8 vCPUs (AMD EPYC, Intel Xeon).", "CCSD(T) of a molecule or a capped cluster in a triple-zeta basis, with MP2 in a quadruple-zeta one, in our DFT code, 2 runs (4 to 13 atoms): 5 to 229 s each on 8 vCPUs (AMD EPYC, Intel Xeon).", "CCSD(T) of a molecule or a capped cluster in a triple-zeta basis, with MP2 in a quadruple-zeta one, in our DFT code, 3 runs (17 atoms): 134 to 178 s each on 16 vCPUs (AMD EPYC, Intel Xeon)."]}